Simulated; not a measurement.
{"formula": "Mo3NiPtN", "space_group": "P2_13", "property": "electric field gradients and quadrupole couplings", "method": {"name": "r²SCAN", "program": "our DFT code", "known_error": "In our tests on 74 crystals, 83 quadrupole couplings of various elements lay typically 10% from the measured ones, and within 25% four times in five, though small ones can be far off."}, "notes": ["The gradients are for atoms at rest. Vzz is the tensor's principal value of largest size. A coupling is the size of eQVzz/h, for the isotope's tabulated quadrupole moment Q (Stone, IAEA, INDC(NDS)-0833, 2021).", "Spin–orbit coupling is left out, which can move the gradients at and beside Pt. In our tests it moved some heavy elements' by next to nothing, and Bi's in Bi₂Se₃ by over half.", "The gradient at Ni is less sure than the known error says. In our repeats of gradients over 0.3 × 10²¹ V/m² that passed our other checks, our DFT code's and VASP's sizes differed by over a quarter at 17 of 48 sites of Ni and 12 of 44 of Ir, against 4% of all others."], "caution": "Some of these results are doubtful; see the notes after them.", "values": {"sites": {"Mo": {"Vzz_1e21_V_per_m2": -6.16, "asymmetry": 0.99, "isotope": "95Mo", "quadrupole_coupling_size_MHz": 3.27, "highest_NQR_line_MHz": 0.867}, "Ni": {"Vzz_1e21_V_per_m2": 1.04, "asymmetry": 0.0, "isotope": "61Ni", "quadrupole_coupling_size_MHz": 4.08, "highest_NQR_line_MHz": 2.04}, "Pt": {"Vzz_1e21_V_per_m2": null}, "N": {"Vzz_1e21_V_per_m2": 0.33, "asymmetry": 0.0, "Vzz_axis": "along ⟨111⟩", "isotope": "14N", "quadrupole_coupling_size_MHz": 0.164, "highest_NQR_line_MHz": 0.123}}}, "structure": {"cell": {"a": 6.726}, "sites": [["Mo", "12b", 0.0423, 0.1249, 0.8052], ["Ni", "4a", 0.188, 0.188, 0.188], ["Pt", "4a", 0.5636, 0.5636, 0.5636], ["N", "4a", 0.8737, 0.8737, 0.8737]], "relaxed_in": "r²SCAN", "starting_structure": "a guess, made by putting other elements into another crystal's structure, and relaxing or resizing it with learned potentials"}, "ground_state": {"method": "r²SCAN", "program": "our DFT code", "energy_above_hull_meV_per_atom": 0, "magnetic_order": "none"}, "notes_on_the_results": {"notes": ["In 10²¹ V/m², Vzz comes out as +0.24 (asymmetry 0.00) at Pt. That isn't given as a value, since it's what is left of large parts that cancel, on which our codes have disagreed.", "Among the atoms of N, Vzz lies along 4 different directions.", "By Löwdin's projections, N's p orbital along the axis of Vzz holds 1.37 electrons, and the two across it 1.37 each on average. These counts move charge from anions to cations, so they compare only between sites with like neighbours, and to about 0.03 electron. In our tests an imbalance of under 0.2 electron followed the gradient poorly.", "At Mo and Ni, a coarser mesh of k-points may change the gradient by up to a quarter, or by 0.04 × 10²¹ V/m² where it is small.", "Where the asymmetry is near 1, Vzz's sign and axis say little."]}, "run_times": {"this_property": ["Our DFT code, r²SCAN single point with electric field gradients, 2 runs (24 atoms): 24 s (432 k-points) and 39 s (686 k-points) on 16 vCPUs (AMD EPYC).", "Our DFT code, r²SCAN single point (24 atoms, 432 k-points): 52 s on 16 vCPUs (Intel Xeon).", "Together these used 31 vCPU-minutes."]}}